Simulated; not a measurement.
{"formula": "Sc2Hf2Co3", "space_group": "R-3m", "property": "altermagnetism and spin splitting", "method": {"name": "r²SCAN", "program": "dft", "known_error": "Its classing of a given order agreed with a second analysis for all 137 antiferromagnets in our tests, so it is as sure as the calculated order and structure."}, "notes": ["The values leave out spin–orbit coupling.", "The remaining notes are on the crystal's structure and ground state.", "r²SCAN puts the magnetic metals Cr, Fe and Co too low in energy beside many of their compounds, so one that has been made can seem unstable, most of all where that element is among its competing phases.", "r²SCAN can give a metal moments that are too large, or that the real one lacks, and can choose the wrong order."], "structure": {"cell": {"a": 4.437, "c": 21.123}, "sites": [["Sc", "6c", 0, 0, 0.377], ["Hf", "6c", 0, 0, 0.1257], ["Co", "3a", 0, 0, 0], ["Co", "6c", 0, 0, 0.2489]], "relaxed_in": "r²SCAN", "starting_structure": "a calculated one from the Alexandria database"}, "values": {"is_altermagnet": false, "largest_spin_moment_within_a_sphere_μB": 1.08}, "ground_state": {"method": "r²SCAN", "program": "dft", "energy_above_hull_meV_per_atom": 152, "magnetic_order": "antiferromagnetic"}, "notes_on_the_results": {"notes": ["In the calculated order, spins are parallel out to 3.12 Å, and opposed in all of the Co2–Co2 pairs at 4.32 Å and in none at 4.39 Å. An element's sites are numbered as they come in the structure. The real crystal's pattern can be another.", "It isn't an altermagnet, since a translation takes one spin's atoms to the other's, which makes the two spins' bands the same at every k-point. None of the orders that were searched is one."]}}